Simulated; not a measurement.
{"formula": "Cd3Zn2TeSe4", "space_group": "Imm2", "property": "Pockels effect", "method": {"name": "r²SCAN perturbation theory for χ⁽²⁾, the Raman tensors and the Born charges, and r²SCAN+rVV10 finite displacements for the vibrations at Γ, in a clamped cell at 0 K and at low optical frequency", "program": "The DFT code, with our own scripts for combining those by Veithen, Gonze and Ghosez's formula", "known_error": "In our tests on three crystals whose gaps in r²SCAN are under 1.5 eV, CdSe's r was 0.9 times the measured one, GaAs's 1.4 times, and CuCl's had the wrong sign."}, "notes": ["r is in Voigt's notation, with x, y and z along a, b and c. Symmetry gives the entries that aren't listed, and all change sign in the inverted crystal.", "Each largest value is over all polarisations of the light and directions of the field. The field's sense, which isn't given, is the one that makes r positive, and its parts' signs follow that.", "A field E changes the refractive index n by −n³rE/2.", "The values leave out spin–orbit coupling.", "The remaining notes are on the crystal's structure and ground state.", "Without spin–orbit coupling, a narrow gap in r²SCAN+rVV10 of a compound of Sb, Te, Hg or Tl can be too wide as well as too narrow."], "values": {"largest_r_pm_per_V": 4.07, "largest_n3r_pm_per_V": 74.0, "largest_n3r_over_the_permittivity_along_the_field_pm_per_V": 7.25, "of_the_largest_r": {"light_polarised": "at θ = 53° from z and φ = 90° from x", "field": "at θ = 54° from z and φ = 90° from x", "electrons_part_pm_per_V": 3.57, "ions_part_pm_per_V": 0.49, "clamped_permittivity_along_the_field": 10.2, "vibrations_that_give_most": [{"frequency_cm-1": 167, "part_pm_per_V": 0.17, "kinetic_energy": "79% on Se and 17% on Cd"}, {"frequency_cm-1": 158, "part_pm_per_V": 0.16, "kinetic_energy": "54% on Te and 36% on Cd"}]}, "r_pm_per_V": {"r42": 3.42, "r23": 3.38, "r51": -2.79, "r13": -2.57, "r33": 0.66}, "electrons_parts_pm_per_V": {"r42": 3.05, "r23": 2.94, "r51": -2.24, "r13": -2.22, "r33": 0.48}, "ions_parts_pm_per_V": {"r42": 0.37, "r23": 0.45, "r51": -0.55, "r13": -0.35, "r33": 0.18}, "refractive_indices_for_light_polarised": {"along a": 2.61, "along b": 2.647, "along c": 2.598}}, "structure": {"cell": {"a": 4.215, "b": 21.477, "c": 5.929}, "sites": [["Cd", "2a", 0, 0, 0], ["Cd", "4d", 0, 0.3863, 0.0332], ["Zn", "4d", 0, 0.2042, 0.0311], ["Te", "2b", 0, 0.5, 0.804], ["Se", "4d", 0, 0.1101, 0.8001], ["Se", "4d", 0, 0.2904, 0.7558]], "relaxed_in": "r²SCAN+rVV10", "starting_structure": "a calculated one, made by putting other elements into a structure from the Materials Project or the Crystallography Open Database and relaxing it with the learned potential PET-OMat"}, "ground_state": {"method": "r²SCAN+rVV10", "program": "dft", "energy_above_hull_meV_per_atom": 29, "magnetic_order": "none"}, "notes_on_the_results": {"notes": ["The electrons' response keeps r²SCAN's own gap, which is about 0.9 eV on its k-mesh, though a mesh can miss the band edges. The cell is clamped, as above its acoustic resonances, so the part that a piezoelectric strain adds is left out.", "The product n³r is largest for about the same light and field as r.", "The ratio of n³r to the clamped permittivity along the field is largest for about the same light and field as r."]}, "run_times": {"this_property": ["r²SCAN DFPT Raman tensors and χ⁽²⁾ with their ground state (10 atoms, 48 k-points, 384-point k-mesh for the density and further k-points of its own for the field's response): 11 min on 16 vCPUs (AMD EPYC).", "r²SCAN+rVV10 finite-difference Γ-point phonons with their ground state (10 atoms, 80 k-points): 1.9 min on 16 vCPUs (AMD EPYC).", "r²SCAN DFPT permittivity and Born charges with their ground state (10 atoms, 80 k-points, further k-points of its own for the field's response): 2.6 min on 4 vCPUs (Intel Xeon 6975P-C).", "Together these used 3.7 vCPU-hours."]}}